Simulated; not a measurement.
{"formula": "Li3HoSb2", "space_group": "P-3m1", "property": "point defect", "of": {"defect": "interstitial Sb"}, "method": {"name": "HSE06 supercell at one k-point, with the atoms held where r²SCAN left them after a search in PBEsol, and corrected for its size", "program": "VASP 6.6.1, with our DFT code for the band gap and the permittivities, and pydefect 0.10.1 for the correction", "known_error": "This sort of defect wasn't checked systematically, but donors' levels deeper than 0.1 eV were 0.3 eV from measured ones on average, and anion vacancies' 0.5 eV; those tests had no host whose gap r²SCAN closes."}, "notes": ["A shallow level's depth isn't the hybrid's own, since the model takes its mass and permittivity from the study in r²SCAN.", "The remaining notes are on the crystal's structure and ground state.", "Ho is calculated as trivalent, with its 4f electrons held in the core, so their moment and levels are left out. Its PAW file is pslibrary's, regenerated with an added f projector that was set by agreement with VASP.", "The ground state's values with spin–orbit coupling are our DFT code's without it, plus the changes that VASP finds in r²SCAN, since our DFT code can't add it with our PAW files that hold 4f electrons in the core."], "caution": "Some of these results are doubtful; see the notes after them.", "values": {"host_band_gap_eV": 0.14, "stable_charges": [0, -1], "further_charges_may_be_stable": true, "transition_levels": [{"charges": "0/-1", "above_valence_band_eV": 0.0, "below_conduction_band_eV": 0.14, "kind": "shallow acceptor"}]}, "structure": {"cell": {"a": 4.519, "c": 7.15}, "sites": [["Li", "1a", 0, 0, 0], ["Li", "2d", "1/3", "2/3", 0.1478], ["Ho", "1b", 0, 0, 0.5], ["Sb", "2d", "1/3", "2/3", 0.7469]], "relaxed_in": "r²SCAN", "starting_structure": "a calculated one from the Materials Project"}, "ground_state": {"method": "r²SCAN", "program": "our DFT code", "energy_above_hull_meV_per_atom": 0, "magnetic_order_without_4f_moments": "none"}, "notes_on_the_results": {"notes": ["Charges from −1 to −3 were calculated, in a supercell of 54 atoms whose images lie 10.6 Å apart. There, at one mean-value k-point, away from Γ, VASP relaxed nine defect structures with PBEsol, and then, with r²SCAN, the best at each charge that the defect held. A relaxation stops, often at its first step in the second functional, once it is predicted to gain under 4 meV more in the first or 8 meV in the second, and that gain is counted. One that runs out of steps may have up to 50 meV left. The size correction (after Kumagai and Oba) uses a static permittivity of 24 to 27 by axis, from our DFT code's perturbation theory with r²SCAN. That functional gives this crystal next to no gap, so the permittivity is a rough one, from a coarse k-mesh that avoids the points of high symmetry.", "VASP then ran HSE06 on one of the defect's structures and on the perfect cell, with the atoms held. Those are the states that were stable in r²SCAN or might become so, and the hybrid hasn't tested any other charge. The valence-band top is the perfect cell's highest level, moved by r²SCAN's step from its k-point to the true top, and the gap of 0.1 eV is HSE06's by our DFT code. Spin–orbit coupling is left out, and may narrow that gap by up to a few tenths of an eV. The 4f electrons of Ho are held in the core, so any band edge, level or trapping that they would bring is left out.", "As the Fermi level rises through the gap, the defect's charge goes from 0 to −1. (0/−1) is shallow: no supercell had that charge, and a hydrogen-like model with a calculated band mass of 0.23 free-electron masses binds it by under 0.01 eV. No positive state was found to be stable in the gap.", "Counting from the valence-band top, the study from r²SCAN's energies, in the same gap, has (0/−1) shallow, under 0.01 eV from the valence-band top by a hydrogen-like model.", "At a charge of −1, it has 2 Li at 2.77 to 2.81 Å, 3 Ho at 2.79 to 3.42 Å and 2 Sb at 2.80 to 2.90 Å, and one Sb atom has moved 0.8 Å away from it.", "No run was made at a charge of 0, so a deeper state there isn't ruled out. No run was made at a positive charge, since the search stops where PBEsol shows no level of the defect's own for more holes, so such a state isn't ruled out.", "Only its likeliest places were calculated, so a lower one may have been missed. With so narrow a gap in r²SCAN the bands are far from parabolic, so the band mass is rough, and so is a shallow level's depth. Only the nearest neighbours are listed, so longer bonds may be left out.", "In r²SCAN the crystal's bands meet or nearly do, so its step to the valence-band top is rough.", "The remaining notes are on the crystal's structure and ground state.", "The ground state's bands, in r²SCAN, touch or overlap only slightly, and that functional can close a real gap."]}, "run_times": {"this_property": ["Our DFT code, r²SCAN single point, 2 runs (6 atoms): 8 s (100 k-points) and 14 s (384 k-points) on 4 vCPUs (Intel Xeon).", "Our DFT code, HSE06 single point with band energies (6 atoms, 144 k-points, bands at 3 k-points): 39 s on 16 vCPUs (Intel Xeon).", "Our DFT code, r²SCAN single point with band energies (6 atoms, 196 k-points, bands at 4 k-points): 10 s on 4 vCPUs (Intel Xeon).", "Our DFT code, r²SCAN DFPT permittivity and Born charges with their ground state (6 atoms, 75 k-points): 3.1 min on 4 vCPUs (Intel Xeon).", "Our DFT code, r²SCAN DFPT Γ-point phonons with their ground state (6 atoms, 75 k-points): 7.6 min on 4 vCPUs (Intel Xeon).", "pydefect, finite-size charge corrections, 11 runs: 2 s each on 4 vCPUs, summing to 22 s.", "Its runs, timed or not, include those on the perfect crystal, and the semilocal search for the defect's structures."]}}